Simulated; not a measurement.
{"formula": "Tl4PaSe4", "space_group": "C2/m", "property": "electric field gradients and quadrupole couplings", "method": {"name": "r²SCAN+rVV10", "program": "dft", "known_error": "In our tests on 74 crystals, none a known magnet or with a U, 83 quadrupole couplings lay typically 10% from the measured ones, but small ones can be far off, and in four salts with nearly degenerate d orbitals Fe's Mössbauer splittings were mostly 1.6 to 3 times too large."}, "notes": ["The gradients are for atoms at rest. Vzz is the tensor's principal value of largest size. A site's number counts its element's sites in the structure's order.", "Spin–orbit coupling is left out, which can move the gradients at and beside Tl and Pa. In our tests it moved some heavy elements' by next to nothing, and Bi's in Bi₂Se₃ by over half.", "We haven't compared a gradient at Tl1 and Tl2 with measurement, so the known error doesn't cover it.", "The gradients are those of the magnetic state, whose order, uneven filling of the orbitals or slight distortion can give a site a gradient or an asymmetry that the structure's symmetry forbids. Where it makes a site's atoms differ, the largest is given.", "The remaining notes are on the crystal's structure and ground state.", "Few compounds of Pa have been made, so a missing competing phase is likelier than usual.", "A partly filled 5f shell has several states in r²SCAN, and a calculation can end in one that is up to 0.1 eV per atom above the lowest, with another gap and another ranking of the magnetic orders.", "r²SCAN puts the filled 5f levels of protactinium too high and the empty ones too low, so the real gap may be much wider than r²SCAN's.", "The ground state's two gaps alone don't show whether spin–orbit coupling has inverted the bands.", "With spin–orbit coupling a gap in r²SCAN+rVV10 is usually too narrow, unless the bands are inverted, so it needn't be nearer the real one than the gap without.", "r²SCAN+rVV10 can choose the wrong magnetic order, or give one to a crystal that really has none."], "caution": "Some of these results are doubtful; see the notes after them.", "structure": {"cell": {"a": 14.08, "b": 4.282, "c": 10.658, "beta": 120.97}, "sites": [["Tl", "4i", 0.187, 0, 0.7552], ["Tl", "4i", 0.4208, 0, 0.6], ["Pa", "2a", 0, 0, 0], ["Se", "4i", 0.1733, 0, 0.298], ["Se", "4i", 0.3901, 0, 0.0584]], "relaxed_in": "r²SCAN+rVV10", "starting_structure": "a calculated one from the Alexandria database"}, "values": {"sites": {"Tl1": {"Vzz_1e21_V_per_m2": -8.35, "asymmetry": 0.29}, "Tl2": {"Vzz_1e21_V_per_m2": -9.81, "asymmetry": 0.9}, "Pa": {"Vzz_1e21_V_per_m2": null}, "Se1": {"Vzz_1e21_V_per_m2": -10.2, "asymmetry": 0.12, "Vzz_axis": "towards a neighbouring Pa"}, "Se2": {"Vzz_1e21_V_per_m2": 8.65, "asymmetry": 0.1, "Vzz_axis": "towards a neighbouring Tl"}}}, "ground_state": {"method": "r²SCAN+rVV10", "program": "dft", "energy_above_hull_meV_per_atom": 0, "magnetic_order": "antiferromagnetic"}, "notes_on_the_results": {"notes": ["In 10²¹ V/m², Vzz comes out as +10.9 (asymmetry 0.36) at Pa. That isn't given as a value, since the f shell may be partly filled, and this calculation can't be relied on for which of its orbitals are filled.", "By Löwdin's projections, Se1's p orbital along the axis of Vzz holds 1.55 electrons, and the two across it 1.47 each on average; Se2's p orbital along the axis of Vzz holds 1.45 electrons, and the two across it 1.52 each on average. These counts move charge from anions to cations, so they compare only between sites with like neighbours, and to about 0.03 electron. In our tests an imbalance of under 0.2 electron followed the gradient poorly.", "Where the asymmetry is near 1, Vzz's sign and axis say little.", "The remaining notes are on the crystal's structure and ground state.", "The ground state's moments on protactinium are the spins alone, without the orbital moments that spin–orbit coupling brings. The real moments on protactinium, and their order, may be quite different, or they may vanish."]}, "run_times": {"this_property": ["r²SCAN+rVV10 single point with electric field gradients (18 atoms, 80 k-points, spin-polarised): 2.7 min on 16 vCPUs (Intel Xeon).", "r²SCAN+rVV10 single point (18 atoms, 80 k-points, spin-polarised): 1.9 min on 16 vCPUs (Intel Xeon).", "Together these used 73 vCPU-minutes."]}}